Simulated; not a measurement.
{"formula": "HfV4In", "space_group": "F-43m", "property": "magnetic ground state among collinear orders", "method": {"name": "r²SCAN", "program": "dft", "known_error": "On metals of V to Ni other than oxides and halides in our tests, it told rightly whether a magnet has a net moment or is an antiferromagnet in 82 of 96, made strong magnets' net moments 14% too large on average, and gave moments to 13 of 22 that have no magnetic order. Its competing phases and elements may have used any of our builds. Put on one zero, their energies agreed within 0.13 meV per atom in nine of ten, but about one magnetic run in fifty ended in another state."}, "notes": ["The moments are spins alone, and a site's is that within a sphere whose radius is about 0.4 of its atom's shortest bond.", "The values with spin–orbit coupling rest on a further run, with no atom moved and the spins started along c. All the others leave it out.", "Plain r²SCAN's moments in the antiferromagnetic metals that we tested were about right where the measured ones are large, but 1 to 2 μB too high where those are about 2 μB or less. Plain r²SCAN also gives moments, small or large, to many metals that have no magnetic order."], "caution": "Some of these results are doubtful; see the notes after them.", "structure": {"cell": {"a": 7.333}, "sites": [["Hf", "4a", 0, 0, 0], ["V", "16e", 0.6288, 0.6288, 0.6288], ["In", "4c", 0.25, 0.25, 0.25]], "relaxed_in": "r²SCAN", "starting_structure": "a calculated one from the Alexandria database"}, "values": {"magnetic_order": "antiferromagnetic", "kind_of_order_is_decided_in_this_method": true, "net_moment_μB_per_formula_unit": 0.0, "site_moments_μB": {"V": [1.01, -1.01]}, "with_spin_orbit": {"sizes_of_spin_moments_μB": {"V": 0.99}}, "without_it_on_the_same_k_points": {"sizes_of_spin_moments_μB": {"V": 0.99}}, "list_of_orders": [{"order": "the ground state's order (spins opposed in 2/3 of the V–V pairs at 2.49 Å and 2/3 at 4.45 Å)", "energy_meV_per_magnetic_atom": -16.8}, {"order": "spins opposed in half of the V–V pairs at 2.49 Å and half at 4.45 Å (0.4 to 1.0 μB on V)", "energy_meV_per_magnetic_atom": -7.3}, {"order": "spins opposed in 2/3 of the V–V pairs at 2.49 Å and 1/3 at 4.45 Å (0.4 μB on V)", "energy_meV_per_magnetic_atom": -0.4}, {"order": "no moments", "energy_meV_per_magnetic_atom": 0}]}, "ground_state": {"method": "r²SCAN", "program": "dft", "energy_above_hull_meV_per_atom": 87}, "notes_on_the_results": {"notes": ["By their coarse meshes of k-points, the list's energies can be several meV off.", "Spins are opposed in 2/3 of the V–V pairs at 2.51 Å and in 2/3 at 2.67 Å. The spins form alternating (100) layers, 1.9 Å apart.", "This is the lowest state found from nine collinear starts. The list's distances and energies, per V, are from rougher runs with fewer k-points, on the structure relaxed from parallel spins. With the two compared states relaxed and with the full k-points, this state lies 25 meV per V below the state without moments.", "In its magnetic order, a distortion strains the crystal by up to 0.3%, which is averaged out in the structure that is given."]}}